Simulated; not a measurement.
{"formula": "MnPd6In5", "space_group": "Cmmm", "property": "magnetic ground state among collinear orders", "method": {"name": "r²SCAN", "program": "dft", "known_error": "On metals of V to Ni other than oxides and halides in our tests, it told rightly whether a magnet has a net moment or is an antiferromagnet in 82 of 96, made strong magnets' net moments 14% too large on average, and gave moments to 13 of 22 that have no magnetic order. Its competing phases and elements may have used any of our builds. Put on one zero, their energies agreed within 0.13 meV per atom in nine of ten, but about one magnetic run in fifty ended in another state."}, "notes": ["The moments are spins alone, and a site's is that within a sphere whose radius is about 0.4 of its atom's shortest bond.", "A label such as Pd1 counts that element's sites, in the structure's order.", "The polarisation is averaged over about 0.1 eV.", "Moments that are too large can reverse the polarisation's sign, as they do in iron.", "In our tests r²SCAN made most magnetic metals' net moments too large, a few by over half. A weak moment can be several times too large, and even a large one may not be real."], "caution": "Some of these results are doubtful; see the notes after them.", "structure": {"cell": {"a": 4.571, "b": 13.703, "c": 6.533}, "sites": [["Mn", "2a", 0, 0, 0], ["Pd", "4l", 0, 0.5, 0.2497], ["Pd", "8n", 0, 0.1652, 0.2459], ["In", "2d", 0, 0, 0.5], ["In", "4i", 0, 0.3373, 0], ["In", "4j", 0, 0.3328, 0.5]], "relaxed_in": "r²SCAN", "starting_structure": "a calculated one from the Alexandria database"}, "values": {"magnetic_order": "ferromagnetic", "kind_of_order_is_decided_in_this_method": true, "net_moment_μB_per_formula_unit": 4.41, "magnetisation_T": 0.25, "site_moments_μB": {"Mn": 4.27, "Pd1": 0.05}, "spin_polarisation_at_fermi_level_percent": 0, "list_of_orders": [{"order": "parallel spins", "energy_meV_per_magnetic_atom": 0}, {"order": "spins opposed in none of the Mn–Mn pairs at 4.56 Å, all at 6.57 Å and none at 7.20 Å", "energy_meV_per_magnetic_atom": 4.3}, {"order": "spins opposed in all of the Mn–Mn pairs at 4.56 Å, all at 6.57 Å and half at 7.20 Å", "energy_meV_per_magnetic_atom": 7.2}, {"order": "spins opposed in none of the Mn–Mn pairs at 4.56 Å, all at 6.57 Å and all at 7.20 Å", "energy_meV_per_magnetic_atom": 9.3}]}, "ground_state": {"method": "r²SCAN", "program": "dft", "energy_above_hull_meV_per_atom": 5}, "notes_on_the_results": {"notes": ["By their coarse meshes of k-points, the list's energies can be several meV off.", "This is the lowest state found from seven collinear starts. The list's distances and energies, per Mn, are from rougher runs with fewer k-points, on the structure relaxed from parallel spins. With the two compared states relaxed and with the full k-points, the best other state lies 30 meV per Mn higher. The list leaves out further states, from +19.1 up."]}}